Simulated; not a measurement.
{"formula": "Co2Ni3", "space_group": "R-3m", "property": "relaxed structure and formation energy", "method": {"name": "r²SCAN", "program": "dft", "known_error": "On magnetic metals in our tests, it missed measured formation enthalpies by 0.08 eV per atom and volumes by 2% on average. Its competing phases and elements may have used one too. Put on one zero, their energies agreed within 0.13 meV per atom in nine of ten, but about one magnetic run in fifty ended in another state."}, "notes": ["A learned potential took the relaxation's first steps, and DFT finished it. No distortion of lower symmetry was looked for, except any that an order of spins or orbitals brings, so the crystal may be unstable against one.", "The hull is built from a list of measured and predicted phases of these elements, in the same method. Most of those were relaxed by a learned potential and then loosely by DFT, which in a few left the potential's cell as it was.", "In our tests the cohesive energies of 22 transition metals missed by 0.4 eV per atom on average, and a compound carries its elements' errors in proportion.", "The states at the Fermi level are averaged over about 0.1 eV.", "A label such as Ni1 counts that element's sites, in the structure's order.", "The formation energy is relative to ferromagnetic fcc Co (lower in r²SCAN than its usual form) and ferromagnetic fcc Ni.", "r²SCAN puts the magnetic metals Cr, Fe and Co too low in energy beside many of their compounds, so one that has been made can seem unstable, most of all where that element is among its competing phases. In our tests, the formation energies of CoSb, Co₂P, Zr₂Co, HfCo₂, FeGe, FeSi and Cr₃Si lay about 0.1 to 0.2 eV per atom above measured ones, but those of Pt's alloys with Cr or Fe (CrPt₃, FePt, FePt₃ and Fe₃Pt) lay about as far below.", "r²SCAN can give a metal moments that are too large, or that the real one lacks, and can choose the wrong order."], "structure": {"cell": {"a": 2.454, "c": 30.449}, "sites": [["Co", "6c", 0, 0, 0.4002], ["Ni", "3a", 0, 0, 0], ["Ni", "6c", 0, 0, 0.2001]], "relaxed_in": "r²SCAN", "before_relaxation": {"source": "a calculated one from the Alexandria database", "space_group": "R-3m", "cell": {"a": 2.484, "c": 30.616}, "sites": [["Co", "6c", 0, 0, 0.4001], ["Ni", "3a", 0, 0, 0], ["Ni", "6c", 0, 0, 0.2004]]}}, "values": {"formation_energy_eV_per_atom": 0.007, "energy_above_hull_meV_per_atom": 26, "cohesive_energy_eV_per_atom": 4.68, "band_gap_eV": 0.0, "states_at_fermi_level_per_eV_per_atom": 0.97, "unenhanced_sommerfeld_coefficient_mJ_per_K2_per_mol_of_atoms": 2.29, "density_g_per_cm3": 9.22, "volume_Å3_per_atom": 10.59, "magnetic_order": "ferromagnetic", "kind_of_order_is_decided_in_this_method": true, "net_moment_μB_per_formula_unit": 5.87, "dimensions_of_bonding": 3, "is_polar": false, "nearest_neighbours_Å": {"Co–Co": 2.45, "Ni–Ni": 2.45}, "neighbours": {"Co": "6 Co at 2.45 Å and 6 Ni (3 at 2.47 and 3 at 2.48 Å) [cuboctahedron]", "Ni1": "6 Ni at 2.45 Å and 6 Co at 2.48 Å [cuboctahedron]", "Ni2": "9 Ni (6 at 2.45 and 3 at 2.48 Å) and 3 Co at 2.47 Å [cuboctahedron]"}, "lowest_mixture_of_other_formulas": [{"formula": "CoNi", "space_group": "Pmma", "share_of_atoms": 0.743, "formation_energy_eV_per_atom": -0.024, "structure_is_from": "our own calculations"}, {"formula": "CoNi8", "space_group": "I4/mmm", "share_of_atoms": 0.257, "formation_energy_eV_per_atom": -0.007, "structure_is_from": "Alexandria"}], "energy_above_that_mixture_meV_per_atom": 26}, "measured": ["Measured on Co0.4Ni0.6 (alloy, Fm-3m): density 9 g/cm³ (film, electrodeposited)."], "notes_on_the_results": {"notes": ["Another structure of this formula, one from Alexandria in space group I4/mmm, lies 18 meV per atom below the crystal. That structure has a formation energy of −0.011 eV per atom and 10.6 Å³ per atom, and is listed with 5 atoms in its primitive cell. On its own mesh of k-points, that structure's gap is zero in r²SCAN."]}, "run_times": {"relaxation_and_ground_state": ["The learned potential PET-OMat, first guess at the structure, which DFT may not use (5 atoms): 11 s on 4 vCPUs (AMD EPYC).", "r²SCAN single point, 8 runs: from 6 s (5 atoms, 675 k-points, light settings) to 18 s (5 atoms, 1,600 k-points, spin-polarised) on 4 vCPUs (AMD EPYC), summing to 89 s.", "r²SCAN single point, 5 runs (spin-polarised): from 11 s (10 atoms, 800 k-points) to 29 s (20 atoms, 400 k-points, light settings) on 16 vCPUs (AMD EPYC), summing to 84 s.", "r²SCAN relaxation (5 atoms, 675 k-points, spin-polarised, 6 steps): 16 s on 4 vCPUs (AMD EPYC).", "r²SCAN relaxation, 7 runs (spin-polarised): from 10 s (10 atoms, 484 k-points, 6 steps) to 34 s (20 atoms, 225 k-points, 6 steps) on 16 vCPUs (AMD EPYC), summing to 1.9 min.", "r²SCAN single point, 7 runs (spin-polarised, light settings): from 22 s (10 atoms, 392 k-points) to 2.0 min (5 atoms, 675 k-points) on 4 vCPUs (AMD EPYC), summing to 6.8 min.", "r²SCAN single point, 4 runs (10 atoms, 392 k-points, spin-polarised, light settings): 29 s to 2.2 min each on 16 vCPUs (AMD EPYC), summing to 4.8 min.", "r²SCAN single point with band energies (5 atoms, 1,600 k-points, bands at 525 k-points, spin-polarised): 15 s on 16 vCPUs (AMD EPYC).", "Together these used 2.8 vCPU-hours."]}}